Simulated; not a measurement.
{"formula": "BN", "space_group": "Fmm2", "property": "a calculation that gave no result", "of": {"calculation": "a search for hops in a learned potential", "settings": {"ion": "B", "by": "interstitial"}}, "method": {"name": "a search for hops in a learned potential, for the crystal as relaxed in r²SCAN+rVV10", "program": "UPET 0.3.1, and the DFT code"}, "notes": ["The remaining notes are on the crystal's structure and ground state.", "The gap in r²SCAN+rVV10 is typically 20 to 30% too narrow, by our tests."], "structure": {"cell": {"a": 2.502, "b": 6.587, "c": 4.327}, "sites": [["B", "4a", 0, 0, 0], ["N", "4a", 0, 0, 0.3335]], "relaxed_in": "r²SCAN+rVV10", "starting_structure": "a calculated one from the Materials Project"}, "ground_state": {"method": "r²SCAN+rVV10", "program": "dft", "energy_above_hull_meV_per_atom": 0, "magnetic_order": "none"}, "notes_on_the_results": {"notes": ["No barrier is given for interstitial B, since the search in the learned potential failed to reach the saddle of a hop that may decide the barrier, and a second search, in PET-OMat, gave no sound path either. So DFT had no sound path to calculate. The search ran in the learned potential PET-MAD, in a supercell of 64 atoms that repeats every 8.7 Å, with the crystal's lattice held. The interstitial and its saddles were then relaxed again in a cell of 256 atoms (13.2 Å), whose energies are given. The potential has no notion of charge. In PET-MAD the perfect supercell is slightly unstable: relaxed from small random shifts, its atoms end up to 0.36 Å from their sites, and its energy falls by 2.0 meV per atom, or 0.13 eV in all. The hops are those of the distorted supercell, with one of each kind standing for the rest. The interstitial can rest in several forms. Form A is at (0.14, 0.29, 0.96), with 1 N at 1.51 Å and 2 B at 1.66 Å. Form B, which is 0.64 eV higher, is at (0.09, 0.15, 0.22), with 1 N at 1.45 Å and 2 B at 1.72 Å. Energies are counted from the interstitial's lowest form. The interstitial's lowest hops are one from form A to form A, of 2.50 Å along ⟨101⟩, with its saddle at 0.48 eV; one from form A to form A, of 0.79 Å in the ab plane, at 0.52 eV; one from form A to form B, of 1.25 Å, at 0.64 eV; one from form A to form B, of 1.34 Å, at 0.64 eV; one from form B to form B, of 1.51 Å in the ab plane, at 0.71 eV. Of 25 candidate hops, 7 were followed to a saddle. As the potential relaxes them, without DFT, the hops that it followed to a saddle cross the crystal in the ac plane at 0.48 eV, which is at best an upper limit. That figure doesn't count as a value. As the potential relaxes it, a form of the interstitial has equivalent places 0.7 Å apart, which the search counts as one. No saddle was sought for the step between them, so if the path needs that step, the barrier may be higher. Halfway along, and roughly relaxed by the potential in the smaller cell, one hop whose saddle wasn't reached lies at 0.28 eV. The search broke down there, so that is no result. Its band had its highest image at 28.62 eV when given up, which is no result either. The search was then repeated with PET-OMat as the potential. As the potential relaxes them, without DFT, the hops that it followed to a saddle cross the crystal along a at 0.61 eV, which is at best an upper limit. That figure doesn't count as a value. As the potential relaxes it, a form of the interstitial has equivalent places 0.5 Å apart, which the search counts as one. No saddle was sought for the step between them, so if the path needs that step, the barrier may be higher. Halfway along, and roughly relaxed by the potential in the smaller cell, one hop whose saddle wasn't reached lies at 0.89 eV. The search broke down there, so that is no result. Its band had its highest image at 2.53 eV when given up, which is no result either. Every barrier, place, length and energy here, but the perfect crystal's, comes from structures that the learned potential relaxed and DFT didn't. Fixed settings of the search for hops, unless a run says otherwise: BFGS relaxes the defect's forms to 0.015 eV/Å or for 150 steps, whichever comes first. Each hop is first relaxed halfway along, in up to 5 of the roomiest ways past the atoms in between. Only hops that may bear on a barrier, and a few more, get a band, by one of those ways. Another way gets one only if its middle lies below that band's top, so a lower way can be missed. A band starts with 5 to 9 images between its ends, and has springs of 1 eV/Å² and the improved tangent. FIRE moves it to 0.3 eV/Å or for 25 steps, and then, with its top image climbing and looser limits for the others, to 0.04 eV/Å or for 80 steps. A band that passes a resting place is split there. A top image that hasn't settled is then moved on its own, by BFGS. A hop is given up if its ends relax to other places, if over 0.12 eV/Å is left on its top image, or if an atom jumps over 2.2 Å between images. In a larger cell BFGS relaxes each form and saddle to 0.01 eV/Å or for 110 steps, with a saddle kept from moving along its band. Any band still running 120 minutes into the search is stopped, and so is any relaxation at 180 minutes. Within one search, any second potential only recalculates the energies, with no atom moved, and its figures aren't given here."]}, "run_times": {"this_calculation": ["The learned potential PET-MAD, relaxations and nudged elastic bands for an interstitial's hops, then single points of the smaller cell in PET-OMat (65 atoms, at least 7 paths, minima and saddles relaxed again with 257 atoms): 46 min on 16 vCPUs (Intel Xeon).", "The learned potential PET-OMat, relaxations and nudged elastic bands for an interstitial's hops, then single points of the smaller cell in PET-MAD (65 atoms, at least 4 paths, minima and saddles relaxed again with 257 atoms): 1.9 h on 16 vCPUs (AMD EPYC).", "Together these used 43 vCPU-hours."]}}